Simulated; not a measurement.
{"formula": "Rb2CaV2O7", "space_group": "P2_1/c", "property": "Bader charges", "method": {"name": "r²SCAN, with Bader's analysis of the density", "program": "our DFT code", "known_error": "In our tests on over 100 crystals, our DFT code's and VASP's mean charges of an element differed by 0.01 e in the median, and by about 0.3 e at most, in perchlorates, where our DFT code's match a calculation with all the electrons."}, "notes": ["Sites are numbered by element in the order of the structure's list, and are given only where an element's atoms differ by 0.05 e or more.", "A Bader charge is not an oxidation state: in a salt it's usually smaller, and in an alloy it also counts how the atoms share the space.", "Our own script averages the atoms' charges, and gives any maximum of the density on a bond between two like atoms of a non-metal or metalloid to those atoms.", "The remaining notes are on the crystal's structure and ground state.", "In a chromate or an alkali metal's vanadate, the gap in r²SCAN can be too wide, as four were by 15 to 23% in our tests."], "values": {"mean_charges_e": {"Rb": 0.87, "Ca": 1.65, "V": 2.23, "O": -1.12}, "charges_of_unlike_sites_e": {"O1": -1.12, "O2": -1.17, "O3": -1.11, "O4": -1.12, "O5": -1.12, "O6": -1.09, "O7": -1.13}, "mean_basin_volumes_Å3": {"Rb": 25.8, "Ca": 12.1, "V": 7.5, "O": 17.9}}, "structure": {"cell": {"a": 10.319, "b": 5.981, "c": 14.979, "beta": 116.28}, "sites": [["Rb", "4e", -0.0049, 0.2201, 0.1256], ["Rb", "4e", 0.4726, 0.2338, 0.3278], ["Ca", "4e", 0.2719, 0.2389, 0.5232], ["V", "4e", 0.1607, 0.7324, 0.1404], ["V", "4e", 0.3294, 0.7291, 0.3784], ["O", "4e", 0.0182, 0.2059, 0.4322], ["O", "4e", 0.1799, 0.6865, 0.7619], ["O", "4e", 0.2281, 0.5591, 0.598], ["O", "4e", 0.2462, 0.0114, 0.6458], ["O", "4e", 0.2942, 0.03, 0.9061], ["O", "4e", 0.3302, 0.5857, 0.9625], ["O", "4e", 0.4839, 0.7328, 0.3653]], "relaxed_in": "r²SCAN", "starting_structure": "a calculated one from the Materials Project"}, "ground_state": {"method": "r²SCAN", "program": "our DFT code", "energy_above_hull_meV_per_atom": 0, "magnetic_order": "none"}, "run_times": {"this_property": ["Our DFT code, r²SCAN single point with Bader charges (48 atoms, 48 k-points): 40 s on 16 vCPUs (AMD EPYC)."]}}